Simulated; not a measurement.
{"formula": "Co3B7O13Cl", "space_group": "R3c", "property": "piezoelectric response", "method": {"name": "r²SCAN+U (U = 2.3 eV on Co), from the Berry phases and stresses of strained cells, the Born charges and the vibrations at Γ, at 0 K, with those charges from Berry phases, and with the electronic permittivity in HSE06, in its magnetic order and averaged over that order's domains", "program": "dft", "known_error": "In our tests of r²SCAN on three crystals like wurtzite, d₃₃ was 2 to 20% from the measured one, and a soft crystal's coefficients, or those whose electrons' and atoms' parts largely cancel, can be much further off; none of those tests was on a magnet."}, "notes": ["Perturbation theory here doesn't take r²SCAN with spin, so the electronic permittivity, on which k² and g rest in part, is HSE06's. In our tests HSE06's electronic permittivity was 5% below the measured one in MnO, and 7 to 25% below PBEsol+U's in four oxides.", "The coefficients are the independent ones of one structural domain, in Voigt's notation, with x along a and y in the plane of a and b. e is for a held strain, and d for a free crystal. Both change sign in the inverted crystal.", "The remaining notes are on the crystal's structure and ground state.", "In our tests on oxides, the gap in r²SCAN with a U missed measured ones by 0.5 eV on average, and was about as often too wide as too narrow.", "r²SCAN+U can choose the wrong magnetic order, or give one to a crystal that really has none."], "caution": "Some of these results are doubtful; see the notes after them.", "values": {"largest_longitudinal_e_C_per_m2": 0.32, "largest_longitudinal_d_pC_per_N": 1.7, "largest_shear_d_pC_per_N": 3.3, "size_of_hydrostatic_d_pC_per_N": 0.9, "largest_longitudinal_g_mV_m_per_N": 24.5, "largest_thickness_coupling_k2_percent": 0.7, "largest_shear_thickness_coupling_k2_percent": 1.1, "largest_clamped_film_e31f_C_per_m2": 0.37, "largest_harvesting_figure_GPa": 1.9, "e_C_per_m2": {"e15": -0.16, "e22": 0.26, "e31": 0.01, "e33": 0.32}, "d_pC_per_N": {"d15": -2.0, "d22": 1.3, "d31": -0.3, "d33": 1.5}, "elastic_constants_GPa": {"C11": 307, "C12": 92.0, "C13": 84.3, "C33": 253, "C44": 95.4, "C14": -11.3}}, "structure": {"cell": {"a": 8.546, "c": 21.026}, "sites": [["Co", "18b", 0.0384, 0.5177, 0], ["B", "6a", 0, 0, 0.1085], ["B", "18b", 0.0037, 0.5017, 0.2564], ["B", "18b", 0.1019, 0.2043, 0.4783], ["O", "6a", 0, 0, 0.4956], ["O", "18b", 0.0002, 0.1601, 0.6115], ["O", "18b", 0.0229, 0.2212, 0.9191], ["O", "18b", 0.0259, 0.4377, 0.6949], ["O", "18b", 0.0709, 0.3759, 0.1372], ["Cl", "6a", 0, 0, 0.2736]], "relaxed_in": "r²SCAN+U (U = 2.3 eV on Co)", "starting_structure": "a calculated one from the Materials Project"}, "ground_state": {"method": "r²SCAN+U", "program": "dft", "energy_above_hull_meV_per_atom": 0, "magnetic_order": "antiferromagnetic"}, "notes_on_the_results": {"notes": ["The longitudinal e is largest in size along c, at +0.32 C/m². Of that, +0.02 comes from the electrons with the atoms held, and +0.30 from the atoms' shifts, to which the vibration at 228 cm⁻¹ (53% O, 29% Co and 17% B, by kinetic energy) gives +0.36.", "A plate's most nearly longitudinal thickness vibration has a coupling k² of up to 0.7%, with the plate's normal along c. Along it, the static permittivity with the cell held is 6.7, and the stiffness against stretching is 253 GPa. A shear thickness vibration's k² is up to 1.1%, with the normal along a. Its motion is along (x, y, z) = (0.00, 0.49, 0.87), with an e of 0.27 C/m² in size and a stiffness at zero field of 88.6 GPa. The static permittivity along that normal is 8.3.", "In a film that its substrate holds in the plane, the transverse coefficient e₃₁,f, which is the charge on its faces for a stretch in the plane, is up to 0.37 C/m² in size, with the film's normal along (x, y, z) = (0.00, −0.99, 0.13). With that normal, e₃₁,f is +0.37 C/m² for a stretch along (x, y, z) = (1.00, 0.00, 0.00), against +0.16 for one across that. Of the +0.37, +0.28 comes from the electrons with the atoms held, and +0.09 from the atoms' shifts, to which the vibration at 167 cm⁻¹ (56% Cl and 36% Co, by kinetic energy) gives +0.11. The harvesting figure e₃₁,f²/ε is up to 1.9 GPa, with the normal along (x, y, z) = (0.00, −0.99, 0.14), where the film's relative permittivity is 8.3.", "In size, the largest longitudinal d is 1.7 pC/N, along (x, y, z) = (0.00, −0.95, 0.31). The largest voltage coefficient g of a plate with electrodes on its faces, which is d over the free crystal's permittivity, both along its normal, is 24.5 mV m/N, along c. The largest shear coefficient of any cut is 3.3 pC/N in size, with the field along a, and the shear in a plane that contains the field. The hydrostatic coefficient, which is the polarisation that an equal pressure on all sides gives, is 0.9 pC/N in size. For a field along the polar axis, in whichever sense gives the larger result, the least of the three principal strain coefficients is −0.3 pC/N. That is no further from zero than its error of 0.8 pC/N, so its sign isn't settled.", "A comparison in PBEsol, with a U of 3.32 eV on Co, on the crystal relaxed again, gave no result. One of its runs stopped before its end. That relaxation, and any run in PBEsol with phonons or Berry phases, count in this record's times, but not in its values."]}, "run_times": {"this_property": ["r²SCAN+U finite-difference Γ-point phonons with their ground state (48 atoms, 3×3×3 k-mesh, spin-polarised): 2.9 h on 16 vCPUs (Intel Xeon).", "r²SCAN+U single point with Berry-phase polarisation, 154 runs (48 atoms, 3×3×3 k-mesh, spin-polarised): 31 s to 2.2 min each on 16 vCPUs, summing to 3.2 h.", "HSE06 single point (48 atoms, 9 k-points, spin-polarised): 14 min on 16 vCPUs (Intel Xeon).", "HSE06 DFPT permittivity and Born charges with their ground state (48 atoms, 9 k-points, further k-points of its own for the field's response, spin-polarised): 21 min on 32 vCPUs (Intel Xeon).", "PBEsol+U single point, 3 runs (48 atoms, spin-polarised): from 29 s (3×3×3 k-mesh) to 1.7 min (96 k-points) on 16 vCPUs (Intel Xeon), summing to 3.3 min.", "PBEsol+U search for the lowest filling of the orbitals (48 atoms, 9 k-points, spin-polarised, light settings): 6.1 min on 4 vCPUs (Intel Xeon).", "PBEsol+U relaxation (48 atoms, 3×3×3 k-mesh, spin-polarised, 6 steps): 1.8 min on 16 vCPUs (Intel Xeon).", "PBEsol+U single point with band energies, 2 runs (48 atoms, 96 k-points, spin-polarised): 2.2 min (bands at 16 k-points) and 3.7 min (bands at 119 k-points) on 16 vCPUs (Intel Xeon).", "PBEsol+U DFPT Γ-point phonons, permittivity and Born charges with their ground state, unfinished (48 atoms, 48 k-points, spin-polarised): 6.3 h on 16 vCPUs (Intel Xeon).", "Together these used 217 vCPU-hours."]}}